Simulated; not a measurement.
{"formula": "Mg7NiO8", "space_group": "P4/mmm", "property": "magnetic ground state among collinear orders", "method": {"name": "r²SCAN+U (U = 2.4 eV on Ni)", "program": "dft", "known_error": "On oxides and halides with a U in our tests, it told rightly whether a magnet has a net moment or is an antiferromagnet in 158 of 184, missed measured ordered moments by 0.3 μB on average, and gave an order to 10 of 11 that really have none."}, "notes": ["The moments are spins alone, and a site's is that within a sphere whose radius is about 0.4 of its atom's shortest bond.", "A label such as O4 counts that element's sites, in the structure's order.", "In our tests on oxides of divalent Mn or Ni, the gap in r²SCAN with a U was mostly too narrow, by up to 1.8 eV."], "caution": "Some of these results are doubtful; see the notes after them.", "structure": {"cell": {"a": 4.203, "c": 8.398}, "sites": [["Mg", "1a", 0, 0, 0], ["Mg", "1b", 0, 0, 0.5], ["Mg", "1c", 0.5, 0.5, 0], ["Mg", "4i", 0, 0.5, 0.2512], ["Ni", "1d", 0.5, 0.5, 0.5], ["O", "2e", 0, 0.5, 0.5], ["O", "2f", 0, 0.5, 0], ["O", "2g", 0, 0, 0.2507], ["O", "2h", 0.5, 0.5, 0.2492]], "relaxed_in": "r²SCAN+U (U = 2.4 eV on Ni)", "starting_structure": "a calculated one, made by putting other elements into a structure from the Materials Project or the Crystallography Open Database and relaxing it with the learned potential PET-OMat"}, "values": {"magnetic_order": "antiferromagnetic", "kind_of_order_is_decided_in_this_method": true, "net_moment_μB_per_formula_unit": 0.0, "site_moments_μB": {"Ni": [1.66, -1.66], "O4": [0.04, -0.04]}, "list_of_orders": [{"order": "the ground state's order (spins opposed in all of the Ni–Ni pairs at 4.20 Å and all at 8.40 Å)", "energy_meV_per_magnetic_atom": -94}, {"order": "spins opposed in all of the Ni–Ni pairs at 4.20 Å and none at 8.40 Å", "energy_meV_per_magnetic_atom": -94}, {"order": "spins opposed in half of the Ni–Ni pairs at 4.20 Å and all at 8.40 Å", "energy_meV_per_magnetic_atom": -50}, {"order": "spins opposed in half of the Ni–Ni pairs at 4.20 Å and none at 8.40 Å", "energy_meV_per_magnetic_atom": -49}, {"order": "parallel spins", "energy_meV_per_magnetic_atom": 0}]}, "ground_state": {"method": "r²SCAN+U", "program": "dft", "energy_above_hull_meV_per_atom": 1}, "notes_on_the_results": {"notes": ["By their coarse meshes of k-points, the list's energies can be several meV off.", "Spins are opposed in all of the Ni–Ni pairs at 4.20 Å and in none at 5.94 Å. The spins form alternating (111) layers, 2.8 Å apart. The pairs that O bridges at over 140° are Ni–O–Ni at 4.20 Å (180°), all opposed.", "This is the lowest state found from seven collinear starts. The list's distances and energies, per Ni, are from rougher runs with fewer k-points, on the structure relaxed from parallel spins. With the full k-points, and relaxed only where that promised a gain, this state lies 93 meV per Ni below parallel spins. The list leaves out further states, from 0.0 up."]}}